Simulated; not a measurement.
{"formula": "ZrH2", "space_group": "I4/mmm", "property": "electric field gradients and quadrupole couplings", "method": {"name": "r²SCAN", "program": "dft", "known_error": "In our tests on 74 crystals, 83 quadrupole couplings of various elements lay typically 10% from the measured ones, and within 25% four times in five, though small ones can be far off."}, "notes": ["The gradients are for atoms at rest. Vzz is the tensor's principal value of largest size. A coupling is the size of eQVzz/h, for the isotope's tabulated quadrupole moment Q (Stone, IAEA, INDC(NDS)-0833, 2021).", "Our tests had no ²H."], "caution": "Some of these results are doubtful; see the notes after them.", "values": {"sites": {"Zr": {"Vzz_1e21_V_per_m2": -0.59, "asymmetry": 0.0, "isotope": "91Zr", "quadrupole_coupling_size_MHz": 2.51, "highest_NQR_line_MHz": 0.752}, "H": {"Vzz_1e21_V_per_m2": -0.01}}}, "structure": {"cell": {"a": 3.521, "c": 4.433}, "sites": [["Zr", "2a", 0, 0, 0], ["H", "4d", 0, 0.5, 0.25]], "relaxed_in": "r²SCAN", "starting_structure": "a measured one, of the deuterated compound, from the Crystallography Open Database"}, "ground_state": {"method": "r²SCAN", "program": "dft", "energy_above_hull_meV_per_atom": 0, "magnetic_order": "none"}, "notes_on_the_results": {"notes": ["At Zr, a coarser mesh of k-points may change the gradient by up to a quarter, or by 0.04 × 10²¹ V/m² where it is small.", "At H the asymmetry comes out as 0.00, with Vzz along c (towards a neighbouring H), and 2H's coupling and highest NQR line as 0.0005 and 0.0004 MHz. Only Vzz is given as a value, and it shows only that the gradient is near zero, since in a metal so small a one may be mostly the k-mesh's noise."]}, "run_times": {"this_property": ["r²SCAN single point with electric field gradients (3 atoms, 34×34×34 k-mesh): 6 s on 16 vCPUs (AMD EPYC).", "r²SCAN single point with electric field gradients (3 atoms, 25×25×25 k-mesh): 4 s on 4 vCPUs (AMD EPYC).", "Together these used 1.9 vCPU-minutes."]}}